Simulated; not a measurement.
{"formula": "Ca3SbP", "space_group": "R3c", "property": "band gap", "method": {"name": "HSE06, without phonons or spin–orbit coupling, but for the values that name the coupling", "program": "dft", "known_error": "In our tests on 150 semiconductors to which it gave 1 to 4 eV, HSE06 missed the measured gap by 0.3 eV on average, and was up to about 1 eV too narrow in ionic ones."}, "notes": ["The change that spin–orbit coupling makes to the gap is from HSE06 made self-consistent with it.", "In our tests on 16 gaps under 4 eV, HSE06 with the coupling was 0.2 eV narrower than measured on average, and it can be 1 eV narrower in an ionic crystal."], "caution": "The crystal's structure or ground state is in some doubt; see the notes after the results.", "values": {"band_gap_eV": 2.0, "gap_type": "direct", "valence_top_at": "Γ", "conduction_bottom_at": "Γ", "least_direct_gap_eV": 2.0, "band_gap_with_spin_orbit_eV": 1.94, "least_direct_gap_with_spin_orbit_eV": 1.94}, "structure": {"cell": {"a": 7.636, "c": 18.436}, "sites": [["Ca", "18b", 0.0178, 0.415, 0], ["Sb", "6a", 0, 0, 0.4725], ["P", "6a", 0, 0, 0.2391]], "relaxed_in": "r²SCAN+rVV10", "starting_structure": "a calculated one from the Alexandria database"}, "ground_state": {"method": "r²SCAN+rVV10", "program": "dft", "energy_above_hull_meV_per_atom": 39, "band_gap_eV": 1.78, "band_gap_with_spin_orbit_eV": 1.73, "magnetic_order": "none"}, "notes_on_the_results": {"notes": ["The remaining notes are on the crystal's structure and ground state.", "The crystal lies 39 meV per atom above another structure of this formula, one from Alexandria in space group Pnma."]}, "run_times": {"this_property": ["HSE06 single point with band energies, 2 runs (10 atoms): 24 s (16 k-points, bands at 2 k-points) and 41 s (3×3×3 k-mesh, bands at 4 k-points) on 16 vCPUs.", "HSE06+SOC single point with band energies (10 atoms, 16 k-points, bands at 2 k-points): 2.2 min on 16 vCPUs (AMD EPYC).", "Together these used 52 vCPU-minutes."]}}